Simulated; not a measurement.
{"formula": "Ba8Ca3Nb5O24", "space_group": "I4/mmm", "property": "orbital make-up of the electronic states", "method": {"name": "r²SCAN, with Löwdin's projections of the states", "program": "our DFT code", "known_error": "In our tests on 61 crystals, our DFT code and VASP agreed within 0.05 eV on a centre and 1 point on a share nine times in ten, but another choice of orbitals often changes a share by 10 to 60% of itself, and typically moves a centre by 0.1 eV, or by 0.3 for an early metal's d and 0.7 for a metal's p."}, "notes": ["Our DFT code projects the states on free atoms' orbitals, made orthogonal by Löwdin's method, and our own script averages over energy, so counts and shares are approximate.", "A shell's centre is the mean energy of the middle 80% of its filled states, over all its element's atoms, and its marks are the means around their 10% and 90% points. Its count includes its share of the bonds, so a formally empty shell has one too.", "What a shell has below the lowest energy that is counted, as in the 2s bands of N, O and F, is left out, so its count can be short.", "Energies are from the Fermi level, and states are counted down to −12 eV, or −17 for Ba 5p. A shell may have gaps between its marks, so its centre is a mean and needn't be a level. Weight in a distant band can pull a mark far out, and the centre too.", "Densities of states are of both spins, and are converged to about 5%, except beside narrow peaks and in dips. Those at the Fermi level are averaged over about 0.1 eV, so beside a steep edge they take in its tail.", "The rest of the states lies in shells that aren't named, such as most elements' outer s, or in no orbital, as between the atoms. Most metals' empty p shells aren't projected on, so their neighbours' counts and shares take in part of that weight.", "The empty d shells of Ba and Ca are projected on for the shares, and not for the counts.", "The d shells of Ba and Ca are wide enough to take in part of the neighbours' states, so their weight at the Fermi level can be too high.", "These states are calculated without spin–orbit coupling, which would split Ba 5p.", "The remaining notes are on the crystal's structure and ground state.", "Without a U, r²SCAN can turn an insulating oxide or halide with moments into a metal.", "r²SCAN can give a metal moments that are too large, or that the real one lacks, and can choose the wrong order."], "caution": "The crystal's structure or ground state is in some doubt; see the notes after the results.", "values": {"filled_shells": {"Ba 5p": {"electrons_per_atom": 5.9, "centre_eV": -10.69, "lower_mark_eV": -10.9, "upper_mark_eV": -10.1}, "Nb 4d": {"electrons_per_atom": 2.6, "centre_eV": -3.18, "lower_mark_eV": -4.3, "upper_mark_eV": -2.3}, "O 2p": {"electrons_per_atom": 5.1, "centre_eV": -1.69, "lower_mark_eV": -3.5, "upper_mark_eV": -0.4}}, "states_at_the_fermi_level_per_eV_per_atom": 0.24, "mean_states_per_eV_per_atom_in_ranges_from_the_fermi_level": {"−1.5 to 0 eV": 1.1, "−0.3 to 0 eV": 0.77, "0 to 0.3 eV": 0.087, "0 to 1.5 eV": 0.018}, "shares_at_the_fermi_level_percent": {"O 2p": 96, "Ba 5d": 2, "Ca 3d": 1, "the rest": 2}, "states_at_the_fermi_level_per_eV_per_atom_of_its_element": {"Ba 5d": 0.026, "Ca 3d": 0.019, "Nb 4d": 0.005, "O 2p": 0.39}}, "structure": {"cell": {"a": 8.381, "c": 17.026}, "sites": [["Ba", "16m", 0.2474, 0.2474, 0.3757], ["Ca", "2a", 0, 0, 0], ["Ca", "4d", 0, 0.5, 0.25], ["Nb", "2b", 0, 0, 0.5], ["Nb", "4c", 0, 0.5, 0], ["Nb", "4e", 0, 0, 0.2469], ["O", "4e", 0, 0, 0.1362], ["O", "4e", 0, 0, 0.3854], ["O", "8g", 0, 0.5, 0.1148], ["O", "8i", 0.2685, 0, 0], ["O", "8j", 0.2554, 0.5, 0], ["O", "16n", 0, 0.2315, 0.2608]], "relaxed_in": "r²SCAN", "starting_structure": "a calculated one from the Materials Project"}, "ground_state": {"method": "r²SCAN", "program": "our DFT code", "energy_above_hull_meV_per_atom": 36, "magnetic_order": "ferromagnetic"}, "notes_on_the_results": {"notes": ["Within 1.5 eV of the Fermi level the density of states, per eV and atom and averaged over about 0.1 eV, is highest (1.37) at −0.95 eV. It stays above half of that from −1.78 to −0.12 eV, which reaches beyond those 1.5 eV. Within 1.5 eV of the Fermi level it is lowest (0.000) at the upper end of that range.", "The remaining notes are on the crystal's structure and ground state.", "The ground state's Fermi level lies about 0.3 eV below a gap of about 2.7 eV, with 1 hole between them for every 40 atoms. A functional without exact exchange, or a high symmetry, can spread out a carrier that the real crystal traps."]}, "run_times": {"this_property": ["Our DFT code, r²SCAN single point with density of states, 2 runs (40 atoms, 5×5×5 k-mesh, 9×9×9 k-mesh for the density of states, spin-polarised): 5.8 to 6.8 min each on 16 vCPUs (AMD EPYC).", "Of these, the runs added for the analysis of the shells (methods run: r²SCAN) used 93 vCPU-minutes.", "Of these, the runs added for the analysis of the Fermi level (methods run: r²SCAN) used 1.8 vCPU-hours.", "A calculation may also rest on runs that weren't added for it."]}}